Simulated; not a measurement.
{"formula": "Ba4Zr3O10", "space_group": "I4/mmm", "property": "self-trapping of a carrier as a small polaron", "of": {"carrier": "electron"}, "method": {"name": "r²SCAN supercell at one k-point, searched from several distortions in PBEsol, with the carrier's self-interaction avoided by taking its energy from an orbital of the distorted, neutral cell and its forces from a run with a twentieth of it", "program": "VASP 6.6.1, with our DFT code for the permittivities", "known_error": "In 34 cases in oxides and halides, of which only three were free holes, it agreed with measurement on whether a carrier traps itself."}, "notes": ["A starting distortion around a single atom was calculated for Zr and Ba, and for no other element.", "Only a few of the crystal's bonds and sites were distorted, so a trap elsewhere isn't ruled out.", "The remaining notes are on the crystal's structure and ground state.", "The gap in r²SCAN is typically 20 to 30% too narrow, by our tests."], "structure": {"cell": {"a": 4.204, "c": 30.258}, "sites": [["Ba", "4e", 0, 0, 0.2963], ["Ba", "4e", 0, 0, 0.4311], ["Zr", "2a", 0, 0, 0], ["Zr", "4e", 0, 0, 0.1399], ["O", "4c", 0, 0.5, 0], ["O", "4e", 0, 0, 0.0695], ["O", "4e", 0, 0, 0.2089], ["O", "8g", 0, 0.5, 0.139]], "relaxed_in": "r²SCAN", "starting_structure": "a calculated one from the Alexandria database"}, "values": {"trapping_energy_eV": 0.0}, "ground_state": {"method": "r²SCAN", "program": "our DFT code", "energy_above_hull_meV_per_atom": 0, "magnetic_order": "none"}, "notes_on_the_results": {"notes": ["The supercell has 85 atoms, and its images lie 9.4 Å apart. In that cell, at one mean-value k-point, away from Γ, VASP relaxed five starting distortions with PBEsol, in which none bound the electron, and then the likeliest of them with r²SCAN. In r²SCAN, at that k-point, the undistorted cell's lowest empty orbital is 70% on Zr and 28% on Ba, counting only what lies within spheres about the atoms, which would miss much of it if it is s-like.", "No self-trapped electron was found. From the likeliest starting structure it spread too far to count as localised in both functionals, even when the forces that it exerts on the atoms were artificially increased. So the trapping energy is given as 0. A large polaron, wider than the cell, isn't ruled out."]}, "run_times": {"this_property": ["Our DFT code, r²SCAN single point (17 atoms, 49 k-points): 16 s on 4 vCPUs (Intel Xeon Platinum 8124M).", "Our DFT code, r²SCAN DFPT Γ-point phonons, permittivity and Born charges with their ground state (17 atoms, 49 k-points, further k-points of its own for the field's response): 30 s on 16 vCPUs (AMD EPYC).", "pydefect, finite-size charge corrections, 4 runs: 3 to 4 s each on 4 vCPUs (AMD EPYC), summing to 15 s."]}}